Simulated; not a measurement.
{"formula": "Zr4TiRu5", "space_group": "P4/mmm", "property": "Bader charges", "method": {"name": "r²SCAN, with Bader's analysis of the density", "program": "our DFT code", "known_error": "In our tests on over 100 crystals, our DFT code's and VASP's mean charges of an element differed by 0.01 e in the median, and by about 0.3 e at most, in perchlorates, where our DFT code's match a calculation with all the electrons."}, "notes": ["Sites are numbered by element in the order of the structure's list, and are given only where an element's atoms differ by 0.05 e or more.", "A Bader charge is not an oxidation state: in a salt it's usually smaller, and in an alloy it also counts how the atoms share the space.", "Our own script averages the atoms' charges, and gives any maximum of the density on a bond between two like atoms of a non-metal or metalloid to those atoms.", "Electrons between the atoms, as in an electride, count as an atom's unless the density has a maximum there."], "values": {"mean_charges_e": {"Zr": 1.54, "Ti": 1.45, "Ru": -1.52}, "charges_of_unlike_sites_e": {"Ru1": -1.55, "Ru2": -1.49, "Ru3": -1.55}, "mean_basin_volumes_Å3": {"Zr": 12.9, "Ti": 9.8, "Ru": 21.2}}, "structure": {"cell": {"a": 3.222, "c": 16.118}, "sites": [["Zr", "2g", 0, 0, 0.1946], ["Zr", "2g", 0, 0, 0.3982], ["Ti", "1a", 0, 0, 0], ["Ru", "1d", 0.5, 0.5, 0.5], ["Ru", "2h", 0.5, 0.5, 0.0924], ["Ru", "2h", 0.5, 0.5, 0.2964]], "relaxed_in": "r²SCAN", "starting_structure": "a calculated one from the Alexandria database"}, "ground_state": {"method": "r²SCAN", "program": "our DFT code", "energy_above_hull_meV_per_atom": 26, "magnetic_order": "none"}, "run_times": {"this_property": ["Our DFT code, r²SCAN single point with Bader charges (10 atoms, 512 k-points): 24 s on 4 vCPUs (AMD EPYC)."]}}